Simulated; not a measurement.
{"formula": "Zn(OH)F", "space_group": "Pnma", "property": "orbital make-up of the electronic states", "method": {"name": "r²SCAN, with Löwdin's projections of the states", "program": "our DFT code", "known_error": "In our tests on 61 crystals, our DFT code and VASP agreed within 0.05 eV on a centre and 1 point on a share nine times in ten, but another choice of orbitals often changes a share by 10 to 60% of itself, and typically moves a centre by 0.1 eV, or by 0.3 for an early metal's d and 0.7 for a metal's p."}, "notes": ["Our DFT code projects the states on free atoms' orbitals, made orthogonal by Löwdin's method, and our own script averages over energy, so counts and shares are approximate.", "A shell's centre is the mean energy of the middle 80% of its filled states, over all its element's atoms, and its marks are the means around their 10% and 90% points. Its count includes its share of the bonds, so a formally empty shell has one too.", "What a shell has below the lowest energy that is counted, as in the 2s bands of N, O and F, is left out, so its count can be short.", "In our tests against measurement (in arXiv:1505.05245 and arXiv:2007.11150), r²SCAN put the d states of Zn and Cd 1.6 to 3.2 eV too high.", "Energies are from the valence-band top, and states are counted down to −12 eV, or −17 for Zn 3d. A shell may have gaps between its marks, so its centre is a mean and needn't be a level. Weight in a distant band can pull a mark far out, and the centre too.", "The shares of the highest filled and the lowest empty state are means over any states that are degenerate with them. Those within 0.3 eV can differ, since a flatter band nearby can outweigh that state.", "The remaining notes are on the crystal's structure and ground state.", "A real form can lie above another if it is made at high pressure or temperature. DFT can also misrank two forms, as r²SCAN puts rutile above anatase, and hcp Co above bcc.", "The gap in r²SCAN is typically 20 to 30% too narrow, by our tests."], "caution": "Some of these results are doubtful; see the notes after them.", "values": {"filled_shells": {"Zn 3d": {"electrons_per_atom": 10.0, "centre_eV": -3.87, "lower_mark_eV": -5.4, "upper_mark_eV": -1.8}, "O 2p": {"electrons_per_atom": 5.3, "centre_eV": -3.15, "lower_mark_eV": -6.8, "upper_mark_eV": -0.5}, "H 1s": {"electrons_per_atom": 0.3, "centre_eV": -6.13, "lower_mark_eV": -7.3, "upper_mark_eV": -2.8}, "F 2p": {"electrons_per_atom": 5.8, "centre_eV": -3.88, "lower_mark_eV": -5.6, "upper_mark_eV": -1.9}}, "shares_within_0.3_eV_of_the_valence_band_top_percent": {"O 2p": 73, "Zn 3d": 21, "F 2p": 5, "the rest": 1}, "shares_within_0.3_eV_of_the_conduction_band_bottom_percent": {"H 1s": 11, "O 2p": 2, "F 2p": 1, "the rest": 86}, "shares_of_the_highest_filled_state_percent": {"O 2p": 74, "Zn 3d": 20, "F 2p": 5, "the rest": 1}, "shares_of_the_lowest_empty_state_percent": {"H 1s": 11, "the rest": 88}}, "structure": {"cell": {"a": 10.312, "b": 3.127, "c": 4.63}, "sites": [["Zn", "4c", 0.1286, 0.25, 0.0153], ["O", "4c", 0.4462, 0.25, 0.29], ["H", "4c", 0.4213, 0.25, 0.0884], ["F", "4c", 0.3007, 0.25, 0.7811]], "relaxed_in": "r²SCAN", "starting_structure": "a measured one from the Crystallography Open Database"}, "ground_state": {"method": "r²SCAN", "program": "our DFT code", "energy_above_hull_meV_per_atom": 25, "magnetic_order": "none"}, "notes_on_the_results": {"notes": ["The rest of the states lies in shells that aren't named, such as most elements' outer s, or in no orbital, as between the atoms. At the conduction-band bottom it is so large that the named shells are a poor description. Most metals' empty p shells aren't projected on, so their neighbours' counts and shares take in part of that weight.", "The remaining notes are on the crystal's structure and ground state.", "The crystal lies 25 meV per atom above another structure of this formula, one built by analogy with a form of CdOHF, in space group P2_12_12_1."]}, "run_times": {"this_property": ["Our DFT code, r²SCAN single point with density of states (16 atoms, 144 k-points, 1,296-point k-mesh for the density of states): 18 s on 16 vCPUs (AMD EPYC)."]}}